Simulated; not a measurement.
{"formula": "YBiO4", "space_group": "P2/c", "property": "point defect", "of": {"defect": "interstitial H"}, "method": {"name": "r²SCAN supercell at one k-point, searched from several starting structures in PBEsol, corrected for its size, and set against HSE06's band edges", "program": "VASP 6.6.1, with our DFT code for the band edges and the permittivity, and pydefect 0.10.1 for the correction", "known_error": "Hydrogen's levels were 0.07 eV from measured ones on average in eight semiconductors; formation energies were 0.5 eV off for Schottky and Frenkel pairs, nearly all in halides, and a like calculation of neutral oxygen vacancies was 0.8 eV off."}, "notes": ["Charges from +1 to −1 were calculated, in a supercell of 72 atoms whose images lie 9.6 Å apart. There, at one mean-value k-point, away from Γ, VASP relaxed twelve defect structures with PBEsol, and then, with r²SCAN, the best at each charge that the defect held. A relaxation stops, often at its first step in the second functional, once it is predicted to gain under 4 meV more in the first or 8 meV in the second, and that gain is counted. One that runs out of steps may have up to 50 meV left. The size correction (after Kumagai and Oba) uses a static permittivity of 18 to 32 by axis.", "Only its likeliest places were calculated, so a lower one may have been missed. Only the nearest neighbours are listed, so longer bonds may be left out.", "The remaining notes are on the crystal's structure and ground state.", "The gap in r²SCAN is typically 20 to 30% too narrow, by our tests."], "values": {"host_band_gap_eV": 2.16, "stable_charges": [1, 0], "transition_levels": [{"charges": "+1/0", "above_valence_band_eV": 2.15, "below_conduction_band_eV": 0.01, "kind": "shallow donor"}], "formation_energy_with_fermi_level_at_valence_band_top_eV": {"+1": -1.3, "0": 0.85, "-1": 3.78}, "formation_energy_with_fermi_level_in_mid_gap_eV": -0.22, "growth_for_these_energies": {"chemical_potentials_from_elements_at_0_K_eV": {"H": -1.56}, "in_equilibrium_with": ["solid Y₃BiO₇ (structure by analogy)", "solid Bi₄O₇ from the Materials Project", "solid Y(OH)₃ from the Materials Project"]}}, "structure": {"cell": {"a": 5.251, "b": 5.509, "c": 5.469, "beta": 94.39}, "sites": [["Y", "2e", 0, 0.2341, 0.25], ["Bi", "2f", 0.5, 0.7147, 0.25], ["O", "4g", 0.2442, 0.0593, 0.5709], ["O", "4g", 0.2529, 0.4508, 0.9779]], "relaxed_in": "r²SCAN", "starting_structure": "a calculated one, made by putting other elements into a structure from the Materials Project or the Crystallography Open Database and relaxing it with the learned potential PET-OMat"}, "ground_state": {"method": "r²SCAN", "program": "our DFT code", "energy_above_hull_meV_per_atom": 0, "magnetic_order": "none"}, "notes_on_the_results": {"notes": ["Aligned by the mean electrostatic potential, HSE06's valence-band top lies 0.81 eV below r²SCAN's, and its conduction-band bottom 0.22 eV above r²SCAN's, whose gap is 1.12 eV with the supercell's settings. These values leave out spin–orbit coupling, which widens the ground state's gap by 0.03 eV. Unless it is said below, a deep level stays put while those edges move, so its depth changes by that edge's shift.", "The level (+1/0) is shallow: no deeper state of its electron was found by a search that began in PBEsol, and a hydrogen-like model with a calculated band mass of 0.4 free-electron masses binds it by roughly 0.011 eV. No negative state was found to be stable in the gap (though the crossing (+1/−1) lies only 0.38 eV inside the conduction band).", "At a charge of +1, it has 1 O at 1.02 Å.", "At a charge of −1 it or the atoms near it can rearrange, but the best such structure that was found misses being stable by 0.77 eV where it comes nearest: it has 1 O at 1.00 Å.", "By these energies the crystal can't form from O₂ at 1000 K and 1 bar (−1.10 eV for O), so the growth that needs the least of that gas is taken, whether or not it is the best. From H₂ gas at 1000 K and 1 bar, whatever else that would form, H⁺ costs −2.15 eV with the Fermi level at the valence-band top.", "Steam and hydrogen's other gaseous compounds are counted only as solids at 0 K, so in a crystal that hydrogen reduces easily the true formation energy is higher. With the Fermi level less than 1.30 eV above the valence-band top its energy is below zero, so it would form until it had pushed the Fermi level back."]}, "run_times": {"this_property": ["Our DFT code, r²SCAN single point (12 atoms, 60 k-points): 5 s on 4 vCPUs (Intel Xeon 6975P-C).", "Our DFT code, HSE06 single point with band energies (12 atoms, 90 k-points, bands at 1 k-point): 70 s on 16 vCPUs (AMD EPYC).", "Our DFT code, r²SCAN single point with band energies (12 atoms, 126 k-points, bands at 4 k-points): 10 s on 4 vCPUs (AMD EPYC).", "Our DFT code, r²SCAN DFPT Γ-point phonons, permittivity and Born charges with their ground state (12 atoms, 150 k-points, further k-points of its own for the field's response): 2.1 min on 16 vCPUs (AMD EPYC).", "pydefect, finite-size charge corrections, 18 runs: 2 to 4 s each on 4 vCPUs, summing to 55 s.", "Its runs, timed or not, include those on the perfect crystal, and any on an element, but not those behind its hull of competing phases."]}}